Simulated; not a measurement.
{"title": "Dissociative adsorption, on bare Al(111): SiH₂Cl₂ dissociates at its bond to Cl", "sort": "dissociative adsorption", "process": "Steps of this sort occur in chemical vapour and atomic layer deposition. These molecules and this surface are one of many combinations that were calculated for comparison, and need not be a working process.", "equation": "SiH₂Cl₂ → SiH₂Cl* + Cl*", "notation": "A star marks what is bound to the surface.", "surface": "bare Al(111)", "molecules": ["SiH₂Cl₂, dichlorosilane (DCS)"], "series": [{"series": "on several surfaces: SiH₂Cl₂ dissociates at its bond to Cl", "what_changes": "the surface", "here": "bare Al(111)"}, {"series": "on bare Al(111): a precursor of Si dissociates at its bond to Cl", "what_changes": "the rest of the precursor", "here": "SiH₂Cl₂"}, {"series": "on bare Al(111): SiH₂Cl₂ loses one Cl after another, the first as it arrives from the gas", "what_changes": "the number of ligands already lost", "here": 0}], "method": {"slab": "The slab was cut from the bulk crystal, with 4 atomic layers. The lowest 2 are held at the bulk's places. The cell has r²SCAN+rVV10's own lattice constants. For this record DFT relaxed all but the 32 held atoms of the slab's 64 (Al₆₄), in a periodic cell of 11.28 by 11.28 Å at 120° (1.10 nm²) that is 25 Å high.", "dft": "Plane-wave PAW DFT in our DFT code, with a cutoff of 510 eV (around which the plane waves fade out), a 3×3 mesh of k-points centred on Γ, Gaussian smearing of 0.2 eV and a dipole correction. Each gas is one molecule in a box, at the same cutoff. Structures were converged on r²SCAN+rVV10's own forces, to 0.03 eV/Å unless a doubt says otherwise, by our optimiser, in which a learned potential only chooses the next point. Each energy is then a single point with a search for lower electronic states, magnetic ones included. The values in rev-vdW-DF2 and RPBE are such single points on r²SCAN+rVV10's structures, and not those methods' own minima or saddles. RPBE has no dispersion term, so can put a state that dispersion binds, as it does a large adsorbed molecule, far too high.", "search": "Paths were searched with the potential PET-MAD (PET-MAD-S 1.6, learned from r²SCAN without spin), with D3(BJ) added. From 6 choices of reacting atoms it relaxed 218 poses with the bonds half made, tried to climb from 32 of them to saddles, and drove the bonds from 20 other starts, and found 27 paths, repeats included. The choices were of these sorts: over one Al atom; with the molecule's Si brought to an Al atom bonded to nine Al, and its Cl to an Al atom bonded to nine Al; with only the ligand brought to an Al atom bonded to nine Al. A second learned potential made 184 further searches for saddles and relaxed 200 poses of the adsorbed gas. 6 of the lowest paths were then tried in DFT. The record gives one that runs downhill from the gas if there is one, and otherwise the lowest, preferring those without side reactions. Each saddle has a negative curvature in DFT, and was followed down on both sides. A lower path, or another reaction altogether, may exist. Any barrier between the gas and the path's start wasn't searched for in DFT.", "zero_point_terms": "They are harmonic, from the vibrations of 6 atoms at and around the reacting bonds, with all the others held. Each is for r²SCAN+rVV10's own states, and needn't suit a method whose value is between others.", "warnings": "The optimiser's points go through the program's interface for dynamics, which can warn of a trajectory's energy whenever the search jumps to an unrelated structure. A real change of electronic state at a given structure shows against its single point, and is then listed as a doubt."}, "known_errors": ["This sort of step missed our check against measurements. Against 10 barriers from the gas to the dissociation of H₂, CH₄ and NH₃ on elemental metals, derived from experiments, r²SCAN+rVV10 was off by 0.34 eV on average (55% of their mean size), and too low in 9. Of 24 differences over 0.3 eV between those cases, r²SCAN+rVV10 had the right sign in 24, and was off by 0.26 eV (35%) on average. Most of the references are for a rigid face, where ours relaxes. That of H₂ on Ru is on the way in from the gas, where ours is a later saddle. No precursor was checked.", "In 97 random steps of this kind, searched with one potential, a second search with twice the tries found a path more than 0.1 eV lower, or one with no barrier, in 16, where barriers averaged 0.9 eV. Three slower ones hadn't ended, and neither search can find a mechanism that wasn't among its routes.", "On our structures, mostly of non-metals, VASP's single points repeated 133 of r²SCAN+rVV10's barriers to 0.008 eV on average (1% of their mean size), and 159 reaction energies to 0.012 eV (1%). A finer k-mesh moved such values by under 0.01 eV on average (under 1%), and by 0.17 eV at most.", "Energies are electronic ones, extrapolated to no smearing, with no zero-point, thermal or entropy terms and no spin–orbit coupling. They hold for this slab and coverage, and the slab's size wasn't varied for this case."], "doubts": ["Some of these results are doubtful; see the notes after them."], "reacting_bonds": {"site_and_mechanism": "over one Al atom", "bonds_to_break": ["Si65–Cl69"], "pairs_that_the_search_drew_together": ["Si65–Al51", "Cl69–Al51"]}, "outcome": "One saddle was found on the path.", "values": [{"quantity": "barrier", "definition": "The energy of the saddle less that of the adsorbed complex. The path itself starts 0.43 eV above the latter, and no barrier between those two was calculated.", "eV": null}, {"quantity": "saddle's energy from the gas", "definition": "The energy of the saddle less that of the reactants apart. It's negative where the saddle lies below the gas's level.", "eV": {"r²SCAN+rVV10": 0.37, "rev-vdW-DF2": 0.32, "RPBE": 0.97}, "agreement": "The slab's 2 methods with dispersion agree on the sign, and span 0.05 eV, or 14% of r²SCAN+rVV10's value. RPBE, without dispersion, has the same sign as r²SCAN+rVV10.", "zero_point_term_to_add_eV": {"r²SCAN+rVV10": -0.06}}, {"quantity": "reverse barrier", "definition": "The energy of the saddle less that of the path's end.", "eV": {"r²SCAN+rVV10": 1.01, "rev-vdW-DF2": 1.04, "RPBE": 0.96}, "agreement": "The slab's 2 methods with dispersion span 0.03 eV, or 3% of r²SCAN+rVV10's value.", "zero_point_term_to_add_eV": {"r²SCAN+rVV10": -0.01}}, {"quantity": "largest rise", "definition": "Each method's own largest rise from one state to a later one, between the reactants and the products, among the states that it calculated. In r²SCAN+rVV10 it's from the adsorbed complex to the saddle.", "eV": null}, {"quantity": "adsorption energy", "definition": "The energy of the adsorbed complex less that of the reactants apart. It's negative where the gas binds. Only places near the reacting sites were searched. In that state Si65–Cl69 is already 21% longer than in the gas, so the molecule is partly split, and a whole one may bind far less.", "eV": null}, {"quantity": "reaction energy", "definition": "The energy of the path's end less that of the reactants apart. It's negative where the step releases energy. The product is the minimum in which this path ends, and may not be the lowest.", "eV": {"r²SCAN+rVV10": -0.64, "rev-vdW-DF2": -0.72, "RPBE": 0.02}, "agreement": "The slab's 2 methods with dispersion agree on the sign, and span 0.08 eV, or 12% of r²SCAN+rVV10's value.", "zero_point_term_to_add_eV": {"r²SCAN+rVV10": -0.05}}, {"quantity": "reaction energy to the lowest product found", "definition": "The same equation's energy, to the lowest product of a separate search over sites and conformers, which a learned potential proposed and DFT relaxed. No path to that product was calculated. This case's series take this value. Its route or site, before it relaxed: with only the ligand brought to an Al atom bonded to nine Al. In it Si65 is bonded to H67, H66, Cl68 and Al63; Cl69 is bonded to Al51.", "eV": {"r²SCAN+rVV10": -0.83, "rev-vdW-DF2": -0.96, "RPBE": -0.11}, "agreement": "The slab's 2 methods with dispersion agree on the sign, and span 0.13 eV, or 16% of r²SCAN+rVV10's value. RPBE, without dispersion, has the same sign as r²SCAN+rVV10."}], "rate_constants": {"about": "log₁₀ of rates in s⁻¹ over one saddle at one site, by harmonic transition-state theory. Each takes its method's energies, and r²SCAN+rVV10's quantum vibrations of the atoms that the zero-point terms cover, with those under 50 cm⁻¹ raised to that. The spread is that of the methods with dispersion. It isn't the whole error, since tunnelling, other paths, anharmonic motion and the other atoms' entropy are left out. None is given where a barrier is too low for the theory, or from a molecule that the method binds by under 3kT. They haven't been checked against measurements, and aren't rates of growth or etching.", "tables": [{"of": "From the gas over the saddle. It's for a free site and an ideal gas at 1 Torr, and holds while adsorbed molecules mostly desorb again. None is given where they would mostly fill the site.", "rates": [{"celsius": 100, "log10_per_second": {"r²SCAN+rVV10": -3.3, "rev-vdW-DF2": -2.7, "RPBE": -11.5}, "spread_in_decades": 0.6}, {"celsius": 200, "log10_per_second": {"r²SCAN+rVV10": -2.3, "rev-vdW-DF2": -1.7, "RPBE": -8.7}, "spread_in_decades": 0.6}, {"celsius": 300, "log10_per_second": {"r²SCAN+rVV10": -1.5, "rev-vdW-DF2": -1.1, "RPBE": -6.8}, "spread_in_decades": 0.4}, {"celsius": 400, "log10_per_second": {"r²SCAN+rVV10": -1.0, "rev-vdW-DF2": -0.6, "RPBE": -5.5}, "spread_in_decades": 0.4}]}, {"of": "Backwards from the path's end over the saddle.", "rates": [{"celsius": 100, "log10_per_second": {"r²SCAN+rVV10": -1.1, "rev-vdW-DF2": -1.5, "RPBE": -0.4}, "spread_in_decades": 0.4}, {"celsius": 200, "log10_per_second": {"r²SCAN+rVV10": 1.8, "rev-vdW-DF2": 1.4, "RPBE": 2.4}, "spread_in_decades": 0.4}, {"celsius": 300, "log10_per_second": {"r²SCAN+rVV10": 3.6, "rev-vdW-DF2": 3.4, "RPBE": 4.1}, "spread_in_decades": 0.2}, {"celsius": 400, "log10_per_second": {"r²SCAN+rVV10": 4.9, "rev-vdW-DF2": 4.7, "RPBE": 5.4}, "spread_in_decades": 0.2}]}]}, "states": {"about": "All of these are r²SCAN+rVV10's, unless a key names another method. An atom's number is its place in the cell, and a bonded neighbour is any atom within about 1.3 times the sum of the covalent radii, which at a saddle can be a mere contact. Energies count from the surface before the step, with any arriving gas far away. An imaginary wavenumber is from DFT's curvature along a direction that the optimiser's model gave, so its size is a lower limit. Stiff vibrations are the harmonic ones above 1300 cm⁻¹, of the atoms around the reacting bonds alone. Bader's charges are left out where their basins were doubtful, and on a slab with covalent bonds between like atoms, where their signs can mislead. Löwdin's are on another scale, and are too positive by the electrons that their orbitals miss, as their mean shows. Where a molecule has no bound empty level, its LUMO is a state of its box. The dipole is the whole cell's, and is positive where its positive end is on top.", "in_order": [{"state": "the surface before the step", "is": "a minimum", "bonded_neighbours_Å": {"Al51": "9 Al at 2.82 to 2.83"}, "loewdin_charges_e": {"Al51": 0.05, "mean of all atoms": 0.05}, "work_function_eV": 4.14, "dipole_e_Å": 0.0}, {"state": "the arriving gas", "is": "a molecule of SiH₂Cl₂", "lengths_Å": {"Si65–Cl69": 2.04}, "stiff_vibrations_per_cm": [2266, 2280], "bonded_neighbours_Å": {"Si65": "H67 1.47, H66 1.47, Cl68 2.04, Cl69 2.04", "Cl69": "Si65 2.04"}, "bader_charges_e": {"Si65": 2.91, "Cl69": -0.78}, "loewdin_charges_e": {"Si65": 0.97, "Cl69": -0.24, "mean of all atoms": 0.07}, "homo_lumo_gap_eV": {"r²SCAN+rVV10": 7.38}}, {"state": "the adsorbed complex", "is": "a minimum off the path, the lowest that was found with the gas whole, which may lie at another site", "energy_eV": -0.71, "lengths_Å": {"Si65–Cl69": 2.47, "Cl69–Al58": 2.34, "Cl68–Al51": 2.36}, "stiff_vibrations_per_cm": [2155, 2193], "bonded_neighbours_Å": {"Al51": "Cl68 2.36, 9 Al at 2.78 to 2.99", "Al58": "Cl69 2.34, 9 Al at 2.79 to 2.98", "Si65": "H67 1.49, H66 1.49, Cl68 2.43, Cl69 2.47, Al62 2.53", "Cl68": "Al51 2.36, Si65 2.43", "Cl69": "Al58 2.34, Si65 2.47"}, "loewdin_charges_e": {"Al51": 0.18, "Al58": 0.19, "Si65": 0.46, "Cl68": -0.22, "Cl69": -0.23, "mean of all atoms": 0.05}, "work_function_eV": 4.5, "dipole_e_Å": -0.25, "other_bonds_since_the_reactants": "Al51–Cl68, Al58–Cl69 and Al62–Si65 formed"}, {"state": "the path's start", "is": "a minimum", "energy_eV": -0.28, "lengths_Å": {"Si65–Cl69": 2.05, "Si65–Al51": 4.38, "Cl69–Al51": 3.6}}, {"state": "the saddle", "is": "a saddle", "energy_eV": 0.37, "lengths_Å": {"Si65–Cl69": 2.13, "Si65–Al51": 3.39, "Cl69–Al51": 2.85}, "imaginary_wavenumber_per_cm": 171, "stiff_vibrations_per_cm": [1463, 2232], "bonded_neighbours_Å": {"Al51": "9 Al at 2.81 to 2.87", "Si65": "H67 1.48, H66 1.59, Cl68 2.07, Cl69 2.13, Al56 2.77", "Cl69": "Si65 2.13"}, "loewdin_charges_e": {"Al51": 0.11, "Si65": 0.81, "Cl69": -0.18, "mean of all atoms": 0.05}, "work_function_eV": 4.43, "dipole_e_Å": -0.19, "other_bonds_since_the_reactants": "Al56–Si65 and Al56–H66 formed"}, {"state": "the path's end", "is": "a minimum", "energy_eV": -0.64, "lengths_Å": {"Si65–Cl69": 3.81, "Si65–Al51": 2.47, "Cl69–Al51": 3.7}, "stiff_vibrations_per_cm": [1792, 2169], "bonded_neighbours_Å": {"Al51": "Si65 2.47, 9 Al at 2.82 to 2.87", "Si65": "H67 1.49, H66 1.55, Cl68 2.08, Al51 2.47, Al56 2.87", "Cl69": "Al62 2.19"}, "loewdin_charges_e": {"Al51": -0.03, "Si65": 0.55, "Cl69": -0.32, "mean of all atoms": 0.05}, "work_function_eV": 4.78, "dipole_e_Å": -0.41, "other_bonds_since_the_reactants": "Al56–Si65, Al56–H66 and Al62–Cl69 formed"}]}, "structures": {"about": "Positions in Å of the reacting groups and the atoms that hold them, with the vacuum along +z. The slab is periodic in its plane, so two bonded atoms may be printed a cell apart. The minima and saddles are r²SCAN+rVV10's.", "the path's start": "Al51 2.82 1.63 12.88; Al56 4.23 4.07 12.87; Al62 1.41 -0.81 12.90; Si65 3.29 3.66 16.73; H66 4.54 3.88 15.97; H67 2.19 4.53 16.29; Cl68 3.66 4.01 18.71; Cl69 2.72 1.70 16.49", "the saddle": "Al51 2.82 1.62 12.94; Al56 4.22 4.05 12.91; Al62 1.40 -0.82 12.89; Si65 3.48 3.69 15.55; H66 4.27 4.71 14.62; H67 2.31 4.49 15.97; Cl68 4.94 3.76 17.01; Cl69 2.83 1.68 15.79", "the path's end": "Al51 2.81 1.61 12.96; Al56 4.24 4.09 12.95; Al62 1.40 -0.84 13.26; Si65 3.36 2.53 15.19; H66 4.09 3.87 14.95; H67 2.28 2.94 16.14; Cl68 4.77 1.49 16.32; Cl69 1.44 -0.76 15.45"}, "notes_on_the_results": {"doubts": ["The path's start lies 0.43 eV above the adsorbed complex. No path up to it was converged, so a higher saddle may lie there. Or a much easier way may start from that complex.", "Another proposed path, which might be lower, came to nothing in DFT. It reacted in another way first."]}, "run_times": ["search for the step's paths with the learned potential PET-MAD and D3(BJ) (69 atoms): 1,958 s on 16 vCPUs (AMD EPYC).", "first guesses at the step's saddles with the learned potential PET-MAD and D3(BJ) (69 atoms): 287 s on 16 vCPUs (AMD EPYC).", "searches for saddles and their ends with a learned potential, and not DFT, 3 runs (69 atoms): 26 to 178 s each on one shared H100.", "turning groups about their bonds, with no energies: 3 s on 4 vCPUs (AMD EPYC).", "relaxations with a learned potential, and not DFT, 2 runs (69 atoms): 12 to 61 s each on one shared H100.", "checks of the proposed structures with the learned potential PET-MAD and D3(BJ), 2 runs (69 atoms): 25 to 127 s each on 8 vCPUs (AMD EPYC).", "r²SCAN+rVV10 relaxation in our DFT code, with the learned potential PET-MAD choosing the steps, 7 runs (64 to 69 atoms): 28 to 285 s each on 16 vCPUs (AMD EPYC, Intel Xeon).", "r²SCAN+rVV10 single point in our DFT code, with a search for lower electronic states, 10 runs (64 to 69 atoms): 92 to 484 s each on 16 vCPUs (AMD EPYC, Intel Xeon).", "r²SCAN+rVV10 relaxation of a molecule in our DFT code, with the learned potential PET-MAD choosing the steps (5 atoms): 16 s on 8 vCPUs (AMD EPYC).", "r²SCAN+rVV10 single point of a molecule in our DFT code, with a search for lower electronic states (5 atoms): 19 s on 8 vCPUs (AMD EPYC).", "r²SCAN+rVV10 search for saddles and their ends in our DFT code, with the learned potential PET-MAD choosing the steps (69 atoms): 1,624 s on 16 vCPUs (AMD EPYC).", "search for the lowest product with the learned potential PET-MAD and D3(BJ) (69 atoms): 190 s on 16 vCPUs (Intel Xeon).", "rev-vdW-DF2 single point in our DFT code, with a search for lower electronic states, 2 runs (64 to 69 atoms): 70 to 105 s each on 16 vCPUs (AMD EPYC).", "RPBE single point in our DFT code, with a search for lower electronic states, 2 runs (64 to 69 atoms): 71 to 89 s each on 16 vCPUs (AMD EPYC, Intel Xeon).", "rev-vdW-DF2 single point of a molecule in our DFT code, with a search for lower electronic states (5 atoms): 14 s on 8 vCPUs (AMD EPYC).", "RPBE single point of a molecule in our DFT code, with a search for lower electronic states (5 atoms): 9 s on 8 vCPUs (AMD EPYC).", "rev-vdW-DF2 single points on 3 structures in our DFT code, with a search for lower electronic states (69 atoms): 683 s on 16 vCPUs (Intel Xeon).", "RPBE single points on 3 structures in our DFT code, with a search for lower electronic states (69 atoms): 242 s on 16 vCPUs (Intel Xeon).", "r²SCAN+rVV10 force constants by finite differences in our DFT code, 4 runs (64 to 69 atoms): 44 to 468 s each on 16 vCPUs (AMD EPYC, Intel Xeon).", "r²SCAN+rVV10 force constants by finite differences in our DFT code (5 atoms): 112 s on 8 vCPUs (AMD EPYC)."]}